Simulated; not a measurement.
{"formula": "BaHfF6", "space_group": "Cmme", "property": "point defect", "of": {"defect": "Hf on Ba's site"}, "method": {"name": "r²SCAN supercell at one k-point, searched from several starting structures in PBEsol, corrected for its size, and set against HSE06's band edges", "program": "VASP 6.6.1, with our DFT code for the band edges and the permittivity, and pydefect 0.10.1 for the correction"}, "notes": ["Charges from +3 to −4 were calculated, in a supercell of 96 atoms whose images lie 10.9 Å apart. There, at one mean-value k-point, away from Γ, VASP relaxed 33 defect structures with PBEsol, and then, with r²SCAN, the best at each charge that the defect held. A relaxation stops, often at its first step in the second functional, once it is predicted to gain under 4 meV more in the first or 8 meV in the second, and that gain is counted. One that runs out of steps may have up to 50 meV left. The size correction (after Kumagai and Oba) uses a static permittivity of 8.2 to 13.3 by axis.", "The band edges are HSE06's, by our DFT code, 9.5 eV apart. Aligned by the mean electrostatic potential, HSE06's valence-band top lies 1.04 eV below r²SCAN's, and its conduction-band bottom 0.51 eV above r²SCAN's, whose gap is 7.98 eV with the supercell's settings. These values leave out spin–orbit coupling, which narrows the ground state's gap by 0.13 eV. Unless it is said below, a deep level stays put while those edges move, so its depth changes by that edge's shift.", "Each charge's spin was chosen at a k-point that splits degenerate levels, and in PBEsol unless another came close there, so a higher one may be the true one. Only the nearest neighbours are listed, so longer bonds may be left out.", "The remaining notes are on the crystal's structure and ground state.", "The gap of a halide in r²SCAN is typically 25 to 35% too narrow, by our tests.", "With spin–orbit coupling a gap in r²SCAN is usually too narrow, so it needn't be nearer the real one than the gap without."], "caution": "Some of these results are doubtful; see the notes after them.", "values": {"stable_charges": null, "transition_levels": null, "formation_energy_with_fermi_level_at_valence_band_top_eV": null, "formation_energy_with_fermi_level_in_mid_gap_eV": null}, "structure": {"cell": {"a": 7.578, "b": 11.487, "c": 5.459}, "sites": [["Ba", "4g", 0, 0.25, 0.4375], ["Hf", "4a", 0.25, 0, 0], ["F", "8m", 0, 0.0656, 0.1571], ["F", "16o", 0.1922, 0.1259, 0.7525]], "relaxed_in": "r²SCAN", "starting_structure": "a calculated one from the Materials Project"}, "ground_state": {"method": "r²SCAN", "program": "our DFT code", "energy_above_hull_meV_per_atom": 9, "magnetic_order": "none"}, "notes_on_the_results": {"notes": ["The defect's levels aren't settled, since at a charge of −3 the whole cell rearranged. Started from the same rearrangement, the perfect supercell gains nothing that matters in PBEsol, so the rearrangement is the defect's own, and reaches too far for this cell.", "The study goes on without counting those runs of the defect, so none of the numbers below is settled. As the Fermi level rises through the gap, the defect's charge goes from +3 to +2, then +1, then 0, then −1, then −3, then −4. (+3/+2) lies 0.56 eV above the valence-band top and 8.96 eV below the conduction-band bottom. (+2/+1) lies 6.92 eV above the valence-band top and 2.61 eV below the conduction-band bottom. (+1/0) lies 7.95 eV above the valence-band top and 1.58 eV below the conduction-band bottom. (0/−1) lies 8.09 eV above the valence-band top and 1.43 eV below the conduction-band bottom. (−1/−3) lies 8.14 eV above the valence-band top and 1.39 eV below the conduction-band bottom. It takes more than one electron at once (negative U), and there the charge −2 lies 0.56 eV higher. (−3/−4) lies 9.26 eV above the valence-band top and 0.27 eV below the conduction-band bottom.", "At a charge of +2, it has 6 F at 1.92 to 2.06 Å, where Ba had 10 F at 2.61 to 2.92 Å (of which 4 F are now 3.44 Å away), and lies 0.8 Å off the site, and 2 F atoms have moved 1.3 Å towards the defect's site. At a charge of +1, with one unpaired electron and 79% of the atoms' spin on one Hf, it has 6 F at 1.95 to 2.22 Å, where Ba had 10 F at 2.61 to 2.92 Å (of which 4 F are now 3.39 Å away), and lies 0.6 Å off the site, and 2 F atoms have moved 1.1 Å towards the defect's site. At a charge of +3, with one unpaired electron and 73% of the atoms' spin on six F, it has 6 F at 1.96 to 2.04 Å, where Ba had 10 F at 2.61 to 2.92 Å (of which 4 F are now 3.40 Å away), and lies 0.9 Å off the site, and 2 F atoms have moved 1.2 Å towards the defect's site. At a charge of 0, it has 4 F at 2.01 Å, where Ba had 10 F at 2.61 to 2.92 Å (of which 6 F are now 3.78 to 3.88 Å away), and lies 1.6 Å off the site. At a charge of −1, with one unpaired electron and 78% of the atoms' spin on one Hf, it has 4 F at 2.11 Å, where Ba had 10 F at 2.61 to 2.92 Å (of which 6 F are now 3.84 to 3.93 Å away), and lies 1.6 Å off the site.", "Formation energy, not settled: −2.23 eV with the Fermi level in mid-gap (−12.32 eV at the valence-band top and −1.36 eV at the conduction-band bottom), under the conditions of growth that favour the defect most, with chemical potentials, counted from the elements at 0 K, of 0.00 eV for Hf and −2.89 eV for Ba, in equilibrium with elemental Hf, solid Ba₂HfF₈ (structure by analogy) and solid HfF₄ (structure by analogy). Under the conditions that favour it least, it costs 8.01 eV more. Where the energy is below zero, the defect would form until it had moved the Fermi level.", "At a charge of +1 the defect can capture a hole from the valence-band top, which frees 6.92 eV. Its luminescence isn't settled, since its levels aren't, so these numbers are only for information. The atoms then move, by 4.6 amu^½ Å in mass-weighted distance, and give 1.77 eV to phonons, so the emission peaks at 5.15 eV. Of that relaxation, 0.59 eV is the correction for the cell's size, mostly for the ions' polarisation beyond it. The motion and its forces are only those within the cell. By the forces that set off that motion, the phonons' mean energy is 51 meV, and so the Huang–Rhys factor is 34. That makes the band 0.71 eV wide at half its height in the cold, and 0.81 eV at 300 K. The two states' parabolas cross 3.7 eV up, which is the classical barrier to capture without light. Any error in HSE06's gap passes into these energies.", "At a charge of −3 at least one starting structure didn't settle, or rearranged the whole cell, and is left out. Where Hf has a partly filled d or f shell, its levels are less sure, since r²SCAN misplaces such a shell. That near the conduction-band bottom, and at so high a charge, (−3/−4) may not lie in the gap at all, given the error of the correction for the cell's size.", "The remaining notes are on the crystal's structure and ground state.", "The crystal lies 9 meV per atom above another structure of this formula, one built by analogy with a form of BaZrF₆, in space group P2_1/c."], "on_the_method": {"known_error": "This sort of defect wasn't checked systematically, but donors' levels deeper than 0.1 eV were 0.4 eV from measured ones on average, and anion vacancies' 0.6 eV; formation energies were 0.5 eV off for Schottky and Frenkel pairs, nearly all in halides, and a like calculation of neutral oxygen vacancies was 0.8 eV off."}}, "run_times": {"this_property": ["Our DFT code, r²SCAN single point (16 atoms, 48 k-points): 10 s on 4 vCPUs (AMD EPYC).", "Our DFT code, HSE06 single point with band energies (16 atoms, 36 k-points, bands at 4 k-points): 68 s on 16 vCPUs (AMD EPYC).", "Our DFT code, r²SCAN single point with band energies (16 atoms, 90 k-points, bands at 4 k-points): 14 s on 4 vCPUs (AMD EPYC).", "Our DFT code, r²SCAN DFPT Γ-point phonons, permittivity and Born charges with their ground state (16 atoms, 48 k-points, further k-points of its own for the field's response): 31 s on 16 vCPUs (AMD EPYC).", "pydefect, finite-size charge corrections, 37 runs: 2 to 4 s each on 4 vCPUs, summing to 89 s.", "Its runs, timed or not, include those on the perfect crystal, and any on an element, but not those behind its hull of competing phases."]}}